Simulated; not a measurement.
{"formula": "Co4Zn9", "space_group": "I-43m", "property": "electric field gradients and quadrupole couplings", "method": {"name": "r²SCAN", "program": "dft", "known_error": "In our tests on 74 crystals, none a known magnet or with a U, 83 quadrupole couplings lay typically 10% from the measured ones, but small ones can be far off, and in four salts with nearly degenerate d orbitals Fe's Mössbauer splittings were mostly 1.6 to 3 times too large."}, "notes": ["The gradients are for atoms at rest. Vzz is the tensor's principal value of largest size. A coupling is the size of eQVzz/h, for the isotope's tabulated quadrupole moment Q (Stone, IAEA, INDC(NDS)-0833, 2021). A site's number counts its element's sites in the structure's order.", "The gradients are those of the magnetic state, whose order, uneven filling of the orbitals or slight distortion can give a site a gradient or an asymmetry that the structure's symmetry forbids. Where it makes a site's atoms differ, the largest is given. An NQR line leaves out the hyperfine field of that order, which would split it.", "The remaining notes are on the crystal's structure and ground state.", "r²SCAN puts the magnetic metals Cr, Fe and Co too low in energy beside many of their compounds, so one that has been made can seem unstable, most of all where that element is among its competing phases.", "r²SCAN can give a metal moments that are too large, or that the real one lacks, and can choose the wrong order."], "caution": "Some of these results are doubtful; see the notes after them.", "structure": {"cell": {"a": 8.78}, "sites": [["Co", "8c", 0.0958, 0.0958, 0.0958], ["Co", "8c", 0.3335, 0.3335, 0.3335], ["Zn", "12e", 0.3549, 0, 0], ["Zn", "24g", 0.2018, 0.2018, 0.5541]], "relaxed_in": "r²SCAN", "starting_structure": "a guess, made by putting other elements into another crystal's structure, and relaxing or resizing it with learned potentials"}, "values": {"sites": {"Co1": {"Vzz_1e21_V_per_m2": -0.56, "asymmetry": 0.0, "Vzz_axis": "along ⟨111⟩", "isotope": "59Co", "quadrupole_coupling_size_MHz": 5.65, "highest_NQR_line_MHz": 1.21}, "Co2": {"Vzz_1e21_V_per_m2": -1.36, "asymmetry": 0.0, "Vzz_axis": "along ⟨111⟩", "isotope": "59Co", "quadrupole_coupling_size_MHz": 13.8, "highest_NQR_line_MHz": 2.95}, "Zn1": {"Vzz_1e21_V_per_m2": 5.38, "asymmetry": 0.66, "isotope": "67Zn", "quadrupole_coupling_size_MHz": 15.9, "highest_NQR_line_MHz": 4.45}, "Zn2": {"Vzz_1e21_V_per_m2": -6.51, "asymmetry": 0.52, "isotope": "67Zn", "quadrupole_coupling_size_MHz": 19.2, "highest_NQR_line_MHz": 5.5}}}, "ground_state": {"method": "r²SCAN", "program": "dft", "energy_above_hull_meV_per_atom": 21, "magnetic_order": "ferromagnetic"}, "notes_on_the_results": {"notes": ["At Co1, a coarser mesh of k-points changes the gradient by 20%.", "At Co2, a coarser mesh of k-points changes the gradient by 7%.", "By Löwdin's projections, Co1's d orbitals hold 7.89 electrons, and dxy + dx²−y² − (dxz + dyz)/2 − dz² is −0.07, with z along the axis of Vzz; Co2's d orbitals hold 8.05 electrons, and dxy + dx²−y² − (dxz + dyz)/2 − dz² is +0.02, with z along the axis of Vzz. These counts move charge from anions to cations, so they compare only between sites with like neighbours, and to about 0.03 electron. A positive imbalance makes Vzz more positive, but uneven p orbitals, which aren't counted, often outweigh it.", "At Zn1 and Zn2, a coarser mesh of k-points may change the gradient by up to a quarter, or by 0.04 × 10²¹ V/m² where it is small."]}, "run_times": {"this_property": ["r²SCAN single point with electric field gradients, 2 runs (26 atoms, spin-polarised): 38 s (6×6×6 k-mesh) and 70 s (7×7×7 k-mesh) on 16 vCPUs (AMD EPYC).", "r²SCAN single point (26 atoms, 256 k-points, spin-polarised): 93 s on 16 vCPUs (AMD EPYC).", "Together these used 54 vCPU-minutes."]}}